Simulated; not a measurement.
{"material": "amorphous Si₀.₈Zr₀.₂O₁.₄₅N₀.₃₆ on 4H-SiC", "family": "amorphous insulators on GaN and silicon carbide", "design": {"channel": "4H-SiC", "host": "Si", "guest": "Zr", "share": 0.2, "nitrogen": 0.2}, "what": "one periodic stack of amorphous Si₀.₈Zr₀.₂O₁.₄₅N₀.₃₆ and 4H-SiC(0001), with two interfaces", "formula": "Zr8C120H24N16O66Si151", "method": "Quenched from the melt with the learned potential PET-MAD, and partly relaxed in r²SCAN with the channel's inner planes held. The barriers use this stack's line-up, HSE06 edges for the channel, and dielectric-dependent PBE0 edges for the vibrating glass. The channel is two mirrored halves, whose backs are capped with hydrogen and face each other across a gap.", "check_against_measurements": {"summary": "Barriers for holes were compared with 18 photoemission values from three groups, mostly of simple oxides on GaN. A change of insulator within one group's values was 0.63 eV off, against 1.03 eV for predicting no change, but among the metal oxides alone it was hardly better than predicting no change. Barriers for electrons failed the same check (1.6 eV off, no better than no change), and oxynitrides, the interface's own dipole and the other properties are unchecked.", "properties": {"barrier for holes": {"bar": "missed, with an error in a change of 0.63 eV, where 0.5 was allowed and predicting no change gives 1.03", "least_change_taken_as_resolved": "0.65 eV"}}, "failed": {"barrier for electrons": "an error in a change of 1.63 eV, against a bar of 0.50 and 1.60 for predicting no change"}}, "known_limit": "Against 12 measured cases on GaN and SiC, ten of this method's conduction edges were within about 0.8 eV, as often high as low. MgO's was about 3 eV too low, and that of an oxide of Al and Ti 1.5 eV too high. So a change in the barrier for electrons between insulators was no better than predicting none.", "caveats": ["By our own rule, a cell is partly crystallised if its cations' strongest Bragg peak is over half a perfect crystal's. Glassy ones have 0.15 to 0.4 of it, and some lie between.", "The hybrid's gaps of these glasses can miss those of real films by about 2 eV either way. Silica's is 9.9 eV against a measured 8.9 (Afanas'ev and Stesmans, 2000), and MgO's barriers on GaN are 2.3 eV for holes and 0.1 for electrons, against a measured 1.2 and 2.8 (Supardan and colleagues, 2019)."], "against_photoemission": "This very pair wasn't compared. In the check's SiO₂ on 4H-SiC, the insulator's conduction edge over the channel's valence edge is 0.13 eV above one group's measured value, and the barrier for holes is 0.88 eV above one group's measured value. Nitrogen moves the valence edge, and this design may miss by another amount.", "quench_ps": 13.8, "partly_crystallised": false, "strongest_bragg_peak_of_the_cations": 0.168, "barriers_ev": {"electrons": 3.084, "holes": 0.56}, "r2scan_gap_at_one_k_point_ev": 0.707, "largest_force_left_ev_angstrom": 0.072, "structure_from_learned_potential": {"lattice_angstrom": [[9.228, 5.328, 0.0], [-9.228, 5.328, 0.0], [0.0, 0.0, 46.256]], "sites_fractional": [["Si", 0.9945, 0.4971, 0.591], ["Si", 0.1661, 0.8392, 0.5902], ["Si", 0.9954, 0.9997, 0.5903], ["Si", 0.1701, 0.3356, 0.5927], ["Si", 0.3254, 0.6663, 0.5903], ["Si", 0.3311, 0.1676, 0.5902], ["Si", 0.4974, 0.502, 0.5953], ["Si", 0.6594, 0.8388, 0.593], ["Si", 0.4972, 0.003, 0.5906], ["Si", 0.6586, 0.3307, 0.5927], ["Si", 0.8391, 0.6694, 0.5932], ["Si", 0.8336, 0.1709, 0.5954], ["C", 0.1594, 0.6673, 0.5781], ["C", 0.3323, 0.002, 0.577], ["C", 0.164, 0.167, 0.5786], ["C", 0.3342, 0.5023, 0.5789], ["C", 0.4941, 0.8341, 0.5783], ["C", 0.4978, 0.3373, 0.5787], ["C", 0.6677, 0.6702, 0.5822], ["C", 0.8291, 0.0034, 0.5798], ["C", 0.6683, 0.1693, 0.5793], ["C", 0.827, 0.4984, 0.5795], ["C", 0.9974, 0.8338, 0.5773], ["C", 0.0004, 0.3327, 0.5799], ["Si", 0.1653, 0.6667, 0.5374], ["Si", 0.3332, 0.0003, 0.537], ["Si", 0.1664, 0.167, 0.5377], ["Si", 0.3339, 0.5, 0.5381], ["Si", 0.4992, 0.8336, 0.5376], ["Si", 0.4999, 0.3346, 0.538], ["Si", 0.6669, 0.6671, 0.5391], ["Si", 0.8322, 0.001, 0.5383], ["Si", 0.6677, 0.1675, 0.5382], ["Si", 0.8316, 0.4997, 0.538], ["Si", 0.9991, 0.8328, 0.5372], ["Si", 0.9998, 0.3325, 0.5383], ["C", 0.1667, 0.5, 0.5245], ["C", 0.3333, 0.8333, 0.5245], ["C", 0.1667, 1.0, 0.5245], ["C", 0.3333, 0.3333, 0.5245], ["C", 0.5, 0.6667, 0.5245], ["C", 0.5, 0.1667, 0.5245], ["C", 0.6667, 0.5, 0.5245], ["C", 0.8333, 0.8333, 0.5245], ["C", 0.6667, 1.0, 0.5245], ["C", 0.8333, 0.3333, 0.5245], ["C", 0.0, 0.6667, 0.5245], ["C", 0.0, 0.1667, 0.5245], ["Si", 0.1667, 0.5, 0.4836], ["Si", 0.3333, 0.8333, 0.4836], ["Si", 0.1667, 1.0, 0.4836], ["Si", 0.3333, 0.3333, 0.4836], ["Si", 0.5, 0.6667, 0.4836], ["Si", 0.5, 0.1667, 0.4836], ["Si", 0.6667, 0.5, 0.4836], ["Si", 0.8333, 0.8333, 0.4836], ["Si", 0.6667, 1.0, 0.4836], ["Si", 0.8333, 0.3333, 0.4836], ["Si", 0.0, 0.6667, 0.4836], ["Si", 0.0, 0.1667, 0.4836], ["C", 0.1667, 0.6667, 0.4699], ["C", 0.3333, 0.0, 0.4699], ["C", 0.1667, 0.1667, 0.4699], ["C", 0.3333, 0.5, 0.4699], ["C", 0.5, 0.8333, 0.4699], ["C", 0.5, 0.3333, 0.4699], ["C", 0.6667, 0.6667, 0.4699], ["C", 0.8333, 0.0, 0.4699], ["C", 0.6667, 0.1667, 0.4699], ["C", 0.8333, 0.5, 0.4699], ["C", 0.0, 0.8333, 0.4699], ["C", 0.0, 0.3333, 0.4699], ["Si", 0.1667, 0.6667, 0.4291], ["Si", 0.3333, 0.0, 0.4291], ["Si", 0.1667, 0.1667, 0.4291], ["Si", 0.3333, 0.5, 0.4291], ["Si", 0.5, 0.8333, 0.4291], ["Si", 0.5, 0.3333, 0.4291], ["Si", 0.6667, 0.6667, 0.4291], ["Si", 0.8333, 0.0, 0.4291], ["Si", 0.6667, 0.1667, 0.4291], ["Si", 0.8333, 0.5, 0.4291], ["Si", 0.0, 0.8333, 0.4291], ["Si", 0.0, 0.3333, 0.4291], ["C", 1.0, 0.5, 0.4157], ["C", 0.1667, 0.8333, 0.4157], ["C", 0.0, 0.0, 0.4157], ["C", 0.1667, 0.3333, 0.4157], ["C", 0.3333, 0.6667, 0.4157], ["C", 0.3333, 0.1667, 0.4157], ["C", 0.5, 0.5, 0.4157], ["C", 0.6667, 0.8333, 0.4157], ["C", 0.5, 1.0, 0.4157], ["C", 0.6667, 0.3333, 0.4157], ["C", 0.8333, 0.6667, 0.4157], ["C", 0.8333, 0.1667, 0.4157], ["Si", 1.0, 0.5, 0.3747], ["Si", 0.1667, 0.8333, 0.3747], ["Si", 0.0, 0.0, 0.3747], ["Si", 0.1667, 0.3333, 0.3747], ["Si", 0.3333, 0.6667, 0.3747], ["Si", 0.3333, 0.1667, 0.3747], ["Si", 0.5, 0.5, 0.3747], ["Si", 0.6667, 0.8333, 0.3747], ["Si", 0.5, 1.0, 0.3747], ["Si", 0.6667, 0.3333, 0.3747], ["Si", 0.8333, 0.6667, 0.3747], ["Si", 0.8333, 0.1667, 0.3747], ["C", 0.1667, 0.6667, 0.3611], ["C", 0.3333, 0.0, 0.3611], ["C", 0.1667, 0.1667, 0.3611], ["C", 0.3333, 0.5, 0.3611], ["C", 0.5, 0.8333, 0.3611], ["C", 0.5, 0.3333, 0.3611], ["C", 0.6667, 0.6667, 0.3611], ["C", 0.8333, 0.0, 0.3611], ["C", 0.6667, 0.1667, 0.3611], ["C", 0.8333, 0.5, 0.3611], ["C", 0.0, 0.8333, 0.3611], ["C", 0.0, 0.3333, 0.3611], ["H", 0.1667, 0.6667, 0.3379], ["H", 0.3333, 0.0, 0.3379], ["H", 0.1667, 0.1667, 0.3379], ["H", 0.3333, 0.5, 0.3379], ["H", 0.5, 0.8333, 0.3379], ["H", 0.5, 0.3333, 0.3379], ["H", 0.6667, 0.6667, 0.3379], ["H", 0.8333, 0.0, 0.3379], ["H", 0.6667, 0.1667, 0.3379], ["H", 0.8333, 0.5, 0.3379], ["H", 0.0, 0.8333, 0.3379], ["H", 0.0, 0.3333, 0.3379], ["Si", 0.9996, 0.5016, 0.0004], ["Si", 0.1648, 0.8331, 0.0015], ["Si", 0.0002, 0.9984, 0.0023], ["Si", 0.1692, 0.3356, 0.0013], ["Si", 0.3338, 0.6709, 0.9991], ["Si", 0.3326, 0.1672, 0.001], ["Si", 0.5002, 0.5025, 0.9969], ["Si", 0.6686, 0.8442, 0.9959], ["Si", 0.5013, 0.0075, 0.0002], ["Si", 0.672, 0.3323, 0.0001], ["Si", 0.8319, 0.6633, 0.9996], ["Si", 0.8437, 0.1701, 0.0011], ["C", 0.1669, 0.6679, 0.0133], ["C", 0.3326, 0.0013, 0.0141], ["C", 0.1685, 0.168, 0.0149], ["C", 0.3365, 0.5037, 0.0124], ["C", 0.5015, 0.8383, 0.0119], ["C", 0.5018, 0.3348, 0.0116], ["C", 0.6662, 0.6716, 0.0102], ["C", 0.8336, 0.9995, 0.0138], ["C", 0.6722, 0.1674, 0.0137], ["C", 0.8328, 0.4999, 0.0146], ["C", 0.9974, 0.8303, 0.0142], ["C", 0.0043, 0.3387, 0.0145], ["Si", 0.1667, 0.6667, 0.0545], ["Si", 0.3332, 0.0003, 0.0549], ["Si", 0.1672, 0.167, 0.0552], ["Si", 0.3343, 0.5009, 0.054], ["Si", 0.5009, 0.8344, 0.0537], ["Si", 0.5002, 0.3341, 0.0539], ["Si", 0.6663, 0.6681, 0.0531], ["Si", 0.8324, 0.999, 0.0545], ["Si", 0.6679, 0.1668, 0.0546], ["Si", 0.8331, 0.4998, 0.0548], ["Si", 0.999, 0.8323, 0.0549], ["Si", 0.0005, 0.3344, 0.0549], ["C", 0.1667, 0.5, 0.0679], ["C", 0.3333, 0.8333, 0.0679], ["C", 0.1667, 1.0, 0.0679], ["C", 0.3333, 0.3333, 0.0679], ["C", 0.5, 0.6667, 0.0679], ["C", 0.5, 0.1667, 0.0679], ["C", 0.6667, 0.5, 0.0679], ["C", 0.8333, 0.8333, 0.0679], ["C", 0.6667, 1.0, 0.0679], ["C", 0.8333, 0.3333, 0.0679], ["C", 0.0, 0.6667, 0.0679], ["C", 0.0, 0.1667, 0.0679], ["Si", 0.1667, 0.5, 0.1089], ["Si", 0.3333, 0.8333, 0.1089], ["Si", 0.1667, 1.0, 0.1089], ["Si", 0.3333, 0.3333, 0.1089], ["Si", 0.5, 0.6667, 0.1089], ["Si", 0.5, 0.1667, 0.1089], ["Si", 0.6667, 0.5, 0.1089], ["Si", 0.8333, 0.8333, 0.1089], ["Si", 0.6667, 1.0, 0.1089], ["Si", 0.8333, 0.3333, 0.1089], ["Si", 0.0, 0.6667, 0.1089], ["Si", 0.0, 0.1667, 0.1089], ["C", 0.1667, 0.6667, 0.1225], ["C", 0.3333, 0.0, 0.1225], ["C", 0.1667, 0.1667, 0.1225], ["C", 0.3333, 0.5, 0.1225], ["C", 0.5, 0.8333, 0.1225], ["C", 0.5, 0.3333, 0.1225], ["C", 0.6667, 0.6667, 0.1225], ["C", 0.8333, 0.0, 0.1225], ["C", 0.6667, 0.1667, 0.1225], ["C", 0.8333, 0.5, 0.1225], ["C", 0.0, 0.8333, 0.1225], ["C", 0.0, 0.3333, 0.1225], ["Si", 0.1667, 0.6667, 0.1633], ["Si", 0.3333, 0.0, 0.1633], ["Si", 0.1667, 0.1667, 0.1633], ["Si", 0.3333, 0.5, 0.1633], ["Si", 0.5, 0.8333, 0.1633], ["Si", 0.5, 0.3333, 0.1633], ["Si", 0.6667, 0.6667, 0.1633], ["Si", 0.8333, 0.0, 0.1633], ["Si", 0.6667, 0.1667, 0.1633], ["Si", 0.8333, 0.5, 0.1633], ["Si", 0.0, 0.8333, 0.1633], ["Si", 0.0, 0.3333, 0.1633], ["C", 1.0, 0.5, 0.1768], ["C", 0.1667, 0.8333, 0.1768], ["C", 0.0, 0.0, 0.1768], ["C", 0.1667, 0.3333, 0.1768], ["C", 0.3333, 0.6667, 0.1768], ["C", 0.3333, 0.1667, 0.1768], ["C", 0.5, 0.5, 0.1768], ["C", 0.6667, 0.8333, 0.1768], ["C", 0.5, 1.0, 0.1768], ["C", 0.6667, 0.3333, 0.1768], ["C", 0.8333, 0.6667, 0.1768], ["C", 0.8333, 0.1667, 0.1768], ["Si", 1.0, 0.5, 0.2177], ["Si", 0.1667, 0.8333, 0.2177], ["Si", 0.0, 0.0, 0.2177], ["Si", 0.1667, 0.3333, 0.2177], ["Si", 0.3333, 0.6667, 0.2177], ["Si", 0.3333, 0.1667, 0.2177], ["Si", 0.5, 0.5, 0.2177], ["Si", 0.6667, 0.8333, 0.2177], ["Si", 0.5, 1.0, 0.2177], ["Si", 0.6667, 0.3333, 0.2177], ["Si", 0.8333, 0.6667, 0.2177], ["Si", 0.8333, 0.1667, 0.2177], ["C", 0.1667, 0.6667, 0.2314], ["C", 0.3333, 0.0, 0.2314], ["C", 0.1667, 0.1667, 0.2314], ["C", 0.3333, 0.5, 0.2314], ["C", 0.5, 0.8333, 0.2314], ["C", 0.5, 0.3333, 0.2314], ["C", 0.6667, 0.6667, 0.2314], ["C", 0.8333, 0.0, 0.2314], ["C", 0.6667, 0.1667, 0.2314], ["C", 0.8333, 0.5, 0.2314], ["C", 0.0, 0.8333, 0.2314], ["C", 0.0, 0.3333, 0.2314], ["H", 0.1667, 0.6667, 0.2545], ["H", 0.3333, 0.0, 0.2545], ["H", 0.1667, 0.1667, 0.2545], ["H", 0.3333, 0.5, 0.2545], ["H", 0.5, 0.8333, 0.2545], ["H", 0.5, 0.3333, 0.2545], ["H", 0.6667, 0.6667, 0.2545], ["H", 0.8333, 0.0, 0.2545], ["H", 0.6667, 0.1667, 0.2545], ["H", 0.8333, 0.5, 0.2545], ["H", 0.0, 0.8333, 0.2545], ["H", 0.0, 0.3333, 0.2545], ["Si", 0.4545, 0.4848, 0.9268], ["Zr", 0.9237, 0.1268, 0.8835], ["N", 0.2893, 0.7271, 0.7501], ["N", 0.4477, 0.1298, 0.6764], ["Si", 0.8367, 0.4944, 0.9509], ["Si", 0.8346, 0.1621, 0.6669], ["O", 0.5816, 0.9101, 0.8108], ["N", 0.6018, 0.4252, 0.6963], ["O", 0.4797, 0.8448, 0.9209], ["Si", 0.4281, 0.2689, 0.6944], ["N", 0.565, 0.3752, 0.8412], ["Si", 0.6054, 0.1717, 0.9429], ["O", 0.2517, 0.6328, 0.8052], ["N", 0.7799, 0.348, 0.8087], ["N", 0.8151, 0.4235, 0.861], ["O", 0.3166, 0.4877, 0.7666], ["O", 0.0577, 0.1288, 0.8022], ["O", 0.3285, 0.6769, 0.9645], ["Si", 0.0237, 0.8647, 0.641], ["O", 0.8807, 0.1706, 0.9666], ["Si", 0.6968, 0.5657, 0.7246], ["O", 0.732, 0.8012, 0.8352], ["O", 0.2082, 0.0217, 0.9194], ["O", 0.9504, 0.1207, 0.6794], ["O", 0.9863, 0.3367, 0.8951], ["N", 0.6396, 0.255, 0.7381], ["O", 0.8204, 0.6226, 0.8163], ["O", 0.2857, 0.5265, 0.67], ["O", 0.7821, 0.7087, 0.705], ["Si", 0.3372, 0.6918, 0.9293], ["O", 0.1903, 0.337, 0.6278], ["O", 0.9905, 0.9812, 0.6254], ["O", 0.9728, 0.4808, 0.6261], ["N", 0.3563, 0.0309, 0.7605], ["Si", 0.7884, 0.2651, 0.8411], ["O", 0.1568, 0.8473, 0.9658], ["N", 0.6931, 0.3311, 0.963], ["O", 0.6324, 0.1182, 0.8506], ["O", 0.6795, 0.0106, 0.6745], ["Zr", 0.631, 0.3831, 0.8867], ["O", 0.0571, 0.4723, 0.7662], ["O", 0.4399, 0.6907, 0.8456], ["Si", 0.3924, 0.9532, 0.6901], ["O", 0.3566, 0.8778, 0.8385], ["O", 0.7772, 0.9556, 0.7303], ["Si", 0.3529, 0.1783, 0.9262], ["O", 0.0378, 0.1571, 0.9195], ["O", 0.0286, 0.8848, 0.6745], ["O", 0.2465, 0.8901, 0.7088], ["O", 0.5943, 0.5248, 0.9067], ["Zr", 0.9309, 0.044, 0.7686], ["Si", 0.2697, 0.6627, 0.6588], ["Si", 0.4685, 0.496, 0.7752], ["O", 0.6964, 0.1075, 0.9274], ["O", 0.302, 0.6596, 0.6246], ["Si", 0.7403, 0.3734, 0.7052], ["O", 0.1595, 0.3149, 0.9662], ["O", 0.4918, 0.1221, 0.809], ["O", 0.0649, 0.101, 0.8614], ["O", 0.5877, 0.5606, 0.7481], ["Si", 0.2942, 0.7013, 0.837], ["N", 0.0166, 0.0099, 0.9651], ["O", 0.4934, 0.4966, 0.9615], ["Si", 0.1473, 0.9805, 0.9521], ["O", 0.8439, 0.8437, 0.7837], ["N", 0.8799, 0.6823, 0.6326], ["Zr", 0.0228, 0.524, 0.89], ["O", 0.0207, 0.894, 0.8273], ["O", 0.6378, 0.8603, 0.6272], ["O", 0.5402, 0.6263, 0.7992], ["O", 0.4913, 0.9613, 0.7185], ["O", 0.3448, 0.1642, 0.6254], ["N", 0.4078, 0.8278, 0.6685], ["Si", 0.8565, 0.7912, 0.816], ["Si", 0.6527, 0.9341, 0.9277], ["O", 0.9831, 0.5031, 0.965], ["Zr", 0.848, 0.371, 0.7676], ["Si", 0.4593, 0.2064, 0.754], ["Si", 0.9564, 0.5772, 0.6509], ["O", 0.31, 0.1415, 0.9637], ["O", 0.0522, 0.0387, 0.7369], ["Si", 0.513, 0.0034, 0.827], ["O", 0.1543, 0.6166, 0.8567], ["N", 0.8041, 0.2643, 0.6923], ["Si", 0.3229, 0.4185, 0.6512], ["O", 0.8348, 0.177, 0.7617], ["O", 0.1598, 0.8587, 0.6256], ["O", 0.6081, 0.7306, 0.6729], ["O", 0.3751, 0.571, 0.9179], ["O", 0.2854, 0.1565, 0.8293], ["N", 0.4908, 0.4991, 0.6331], ["O", 0.9004, 0.2111, 0.8441], ["Si", 0.1099, 0.0734, 0.8301], ["O", 0.3268, 0.3076, 0.6747], ["O", 0.4939, 0.0256, 0.6257], ["Si", 0.0204, 0.1686, 0.9525], ["Si", 0.3213, 0.8868, 0.7415], ["Zr", 0.7021, 0.0953, 0.725], ["Si", 0.5766, 0.8522, 0.6601], ["Si", 0.4477, 0.247, 0.8163], ["O", 0.6707, 0.8718, 0.9604], ["Si", 0.7438, 0.461, 0.8297], ["O", 0.7567, 0.9391, 0.9022], ["O", 0.501, 0.0416, 0.9656], ["O", 0.8194, 0.5136, 0.7311], ["Zr", 0.6761, 0.5937, 0.6627], ["O", 0.6297, 0.3079, 0.6287], ["O", 0.1873, 0.6634, 0.9162], ["Si", 0.5716, 0.7554, 0.8224], ["O", 0.1146, 0.651, 0.6659], ["O", 0.339, 0.3158, 0.9183], ["N", 0.464, 0.3287, 0.7822], ["O", 0.8391, 0.1815, 0.6314], ["Si", 0.233, 0.5861, 0.7712], ["O", 0.8304, 0.6348, 0.9643], ["O", 0.8288, 0.5056, 0.6741], ["N", 0.5145, 0.2053, 0.9162], ["Si", 0.4811, 0.1584, 0.6403], ["O", 0.836, 0.4935, 0.916], ["O", 0.3757, 0.238, 0.7269], ["Zr", 0.9303, 0.9518, 0.704]]}, "structure_after_r2scan": {"lattice_angstrom": [[9.228, 5.328, 0.0], [-9.228, 5.328, 0.0], [0.0, 0.0, 46.256]], "sites_fractional": [["Si", 0.9966, 0.496, 0.5913], ["Si", 0.1679, 0.8378, 0.5903], ["Si", 0.9971, 0.9982, 0.5907], ["Si", 0.1725, 0.3344, 0.5933], ["Si", 0.3271, 0.6649, 0.5908], ["Si", 0.3328, 0.1659, 0.5908], ["Si", 0.4993, 0.5007, 0.5958], ["Si", 0.6612, 0.8374, 0.5932], ["Si", 0.4988, 0.0014, 0.5908], ["Si", 0.6599, 0.3285, 0.593], ["Si", 0.8407, 0.6677, 0.5935], ["Si", 0.8358, 0.1692, 0.5955], ["C", 0.1614, 0.6662, 0.5782], ["C", 0.3337, 0.0008, 0.5771], ["C", 0.1654, 0.1656, 0.5789], ["C", 0.3355, 0.5013, 0.5791], ["C", 0.4954, 0.8326, 0.5784], ["C", 0.499, 0.3357, 0.5789], ["C", 0.6694, 0.6693, 0.5823], ["C", 0.831, 0.0019, 0.5799], ["C", 0.6699, 0.1678, 0.5794], ["C", 0.8286, 0.4967, 0.5796], ["C", 0.999, 0.8327, 0.5774], ["C", 0.0026, 0.3319, 0.5801], ["Si", 0.1655, 0.6665, 0.5376], ["Si", 0.3334, 1.0, 0.5372], ["Si", 0.1666, 0.1667, 0.538], ["Si", 0.3341, 0.4997, 0.5383], ["Si", 0.4991, 0.8332, 0.5378], ["Si", 0.5, 0.3343, 0.5383], ["Si", 0.6672, 0.6668, 0.5393], ["Si", 0.8325, 0.0008, 0.5385], ["Si", 0.668, 0.1672, 0.5384], ["Si", 0.8316, 0.4993, 0.5383], ["Si", 0.9992, 0.8326, 0.5374], ["Si", 0.0004, 0.3324, 0.5386], ["C", 0.1667, 0.5, 0.5245], ["C", 0.3333, 0.8333, 0.5245], ["C", 0.1667, 1.0, 0.5245], ["C", 0.3333, 0.3333, 0.5245], ["C", 0.5, 0.6667, 0.5245], ["C", 0.5, 0.1667, 0.5245], ["C", 0.6667, 0.5, 0.5245], ["C", 0.8333, 0.8333, 0.5245], ["C", 0.6667, 1.0, 0.5245], ["C", 0.8333, 0.3333, 0.5245], ["C", 0.0, 0.6667, 0.5245], ["C", 0.0, 0.1667, 0.5245], ["Si", 0.1667, 0.5, 0.4836], ["Si", 0.3333, 0.8333, 0.4836], ["Si", 0.1667, 1.0, 0.4836], ["Si", 0.3333, 0.3333, 0.4836], ["Si", 0.5, 0.6667, 0.4836], ["Si", 0.5, 0.1667, 0.4836], ["Si", 0.6667, 0.5, 0.4836], ["Si", 0.8333, 0.8333, 0.4836], ["Si", 0.6667, 1.0, 0.4836], ["Si", 0.8333, 0.3333, 0.4836], ["Si", 0.0, 0.6667, 0.4836], ["Si", 0.0, 0.1667, 0.4836], ["C", 0.1667, 0.6667, 0.4699], ["C", 0.3333, 0.0, 0.4699], ["C", 0.1667, 0.1667, 0.4699], ["C", 0.3333, 0.5, 0.4699], ["C", 0.5, 0.8333, 0.4699], ["C", 0.5, 0.3333, 0.4699], ["C", 0.6667, 0.6667, 0.4699], ["C", 0.8333, 0.0, 0.4699], ["C", 0.6667, 0.1667, 0.4699], ["C", 0.8333, 0.5, 0.4699], ["C", 0.0, 0.8333, 0.4699], ["C", 0.0, 0.3333, 0.4699], ["Si", 0.1667, 0.6667, 0.4291], ["Si", 0.3333, 0.0, 0.4291], ["Si", 0.1667, 0.1667, 0.4291], ["Si", 0.3333, 0.5, 0.4291], ["Si", 0.5, 0.8333, 0.4291], ["Si", 0.5, 0.3333, 0.4291], ["Si", 0.6667, 0.6667, 0.4291], ["Si", 0.8333, 0.0, 0.4291], ["Si", 0.6667, 0.1667, 0.4291], ["Si", 0.8333, 0.5, 0.4291], ["Si", 0.0, 0.8333, 0.4291], ["Si", 0.0, 0.3333, 0.4291], ["C", 1.0, 0.5, 0.4157], ["C", 0.1667, 0.8333, 0.4157], ["C", 0.0, 0.0, 0.4157], ["C", 0.1667, 0.3333, 0.4157], ["C", 0.3333, 0.6667, 0.4157], ["C", 0.3333, 0.1667, 0.4157], ["C", 0.5, 0.5, 0.4157], ["C", 0.6667, 0.8333, 0.4157], ["C", 0.5, 1.0, 0.4157], ["C", 0.6667, 0.3333, 0.4157], ["C", 0.8333, 0.6667, 0.4157], ["C", 0.8333, 0.1667, 0.4157], ["Si", 1.0, 0.5, 0.3747], ["Si", 0.1667, 0.8333, 0.3747], ["Si", 0.0, 0.0, 0.3747], ["Si", 0.1667, 0.3333, 0.3747], ["Si", 0.3333, 0.6667, 0.3747], ["Si", 0.3333, 0.1667, 0.3747], ["Si", 0.5, 0.5, 0.3747], ["Si", 0.6667, 0.8333, 0.3747], ["Si", 0.5, 1.0, 0.3747], ["Si", 0.6667, 0.3333, 0.3747], ["Si", 0.8333, 0.6667, 0.3747], ["Si", 0.8333, 0.1667, 0.3747], ["C", 0.1667, 0.6667, 0.3611], ["C", 0.3333, 0.0, 0.3611], ["C", 0.1667, 0.1667, 0.3611], ["C", 0.3333, 0.5, 0.3611], ["C", 0.5, 0.8333, 0.3611], ["C", 0.5, 0.3333, 0.3611], ["C", 0.6667, 0.6667, 0.3611], ["C", 0.8333, 0.0, 0.3611], ["C", 0.6667, 0.1667, 0.3611], ["C", 0.8333, 0.5, 0.3611], ["C", 0.0, 0.8333, 0.3611], ["C", 0.0, 0.3333, 0.3611], ["H", 0.1667, 0.6667, 0.3379], ["H", 0.3333, 0.0, 0.3379], ["H", 0.1667, 0.1667, 0.3379], ["H", 0.3333, 0.5, 0.3379], ["H", 0.5, 0.8333, 0.3379], ["H", 0.5, 0.3333, 0.3379], ["H", 0.6667, 0.6667, 0.3379], ["H", 0.8333, 0.0, 0.3379], ["H", 0.6667, 0.1667, 0.3379], ["H", 0.8333, 0.5, 0.3379], ["H", 0.0, 0.8333, 0.3379], ["H", 0.0, 0.3333, 0.3379], ["Si", 0.9993, 0.4996, 0.0006], ["Si", 0.1644, 0.8311, 0.0014], ["Si", 0.9996, 0.9959, 0.0022], ["Si", 0.1682, 0.3332, 0.0011], ["Si", 0.3333, 0.6683, 0.9992], ["Si", 0.3322, 0.1649, 0.001], ["Si", 0.4993, 0.4997, 0.9969], ["Si", 0.6673, 0.8407, 0.9963], ["Si", 0.5006, 0.0049, 0.0004], ["Si", 0.6715, 0.3295, 0.0], ["Si", 0.831, 0.6602, 0.9995], ["Si", 0.8431, 0.1674, 0.0009], ["C", 0.1668, 0.6662, 0.0134], ["C", 0.3321, 0.9993, 0.0142], ["C", 0.1682, 0.1662, 0.0149], ["C", 0.3357, 0.5013, 0.0125], ["C", 0.5006, 0.8359, 0.0121], ["C", 0.5015, 0.3328, 0.0116], ["C", 0.6657, 0.669, 0.0103], ["C", 0.8329, 0.997, 0.0139], ["C", 0.6717, 0.1649, 0.0138], ["C", 0.8322, 0.4976, 0.0147], ["C", 0.9965, 0.8277, 0.0142], ["C", 0.0035, 0.3365, 0.0144], ["Si", 0.1665, 0.6664, 0.0543], ["Si", 0.333, 0.9997, 0.0548], ["Si", 0.1672, 0.1667, 0.055], ["Si", 0.3341, 0.5003, 0.0538], ["Si", 0.5006, 0.834, 0.0536], ["Si", 0.5001, 0.3335, 0.0537], ["Si", 0.6662, 0.6676, 0.053], ["Si", 0.8323, 0.9986, 0.0544], ["Si", 0.6681, 0.1663, 0.0544], ["Si", 0.8329, 0.4993, 0.0547], ["Si", 0.9986, 0.8317, 0.0547], ["Si", 0.0004, 0.3341, 0.0547], ["C", 0.1667, 0.5, 0.0679], ["C", 0.3333, 0.8333, 0.0679], ["C", 0.1667, 1.0, 0.0679], ["C", 0.3333, 0.3333, 0.0679], ["C", 0.5, 0.6667, 0.0679], ["C", 0.5, 0.1667, 0.0679], ["C", 0.6667, 0.5, 0.0679], ["C", 0.8333, 0.8333, 0.0679], ["C", 0.6667, 1.0, 0.0679], ["C", 0.8333, 0.3333, 0.0679], ["C", 0.0, 0.6667, 0.0679], ["C", 0.0, 0.1667, 0.0679], ["Si", 0.1667, 0.5, 0.1089], ["Si", 0.3333, 0.8333, 0.1089], ["Si", 0.1667, 1.0, 0.1089], ["Si", 0.3333, 0.3333, 0.1089], ["Si", 0.5, 0.6667, 0.1089], ["Si", 0.5, 0.1667, 0.1089], ["Si", 0.6667, 0.5, 0.1089], ["Si", 0.8333, 0.8333, 0.1089], ["Si", 0.6667, 1.0, 0.1089], ["Si", 0.8333, 0.3333, 0.1089], ["Si", 0.0, 0.6667, 0.1089], ["Si", 0.0, 0.1667, 0.1089], ["C", 0.1667, 0.6667, 0.1225], ["C", 0.3333, 0.0, 0.1225], ["C", 0.1667, 0.1667, 0.1225], ["C", 0.3333, 0.5, 0.1225], ["C", 0.5, 0.8333, 0.1225], ["C", 0.5, 0.3333, 0.1225], ["C", 0.6667, 0.6667, 0.1225], ["C", 0.8333, 0.0, 0.1225], ["C", 0.6667, 0.1667, 0.1225], ["C", 0.8333, 0.5, 0.1225], ["C", 0.0, 0.8333, 0.1225], ["C", 0.0, 0.3333, 0.1225], ["Si", 0.1667, 0.6667, 0.1633], ["Si", 0.3333, 0.0, 0.1633], ["Si", 0.1667, 0.1667, 0.1633], ["Si", 0.3333, 0.5, 0.1633], ["Si", 0.5, 0.8333, 0.1633], ["Si", 0.5, 0.3333, 0.1633], ["Si", 0.6667, 0.6667, 0.1633], ["Si", 0.8333, 0.0, 0.1633], ["Si", 0.6667, 0.1667, 0.1633], ["Si", 0.8333, 0.5, 0.1633], ["Si", 0.0, 0.8333, 0.1633], ["Si", 0.0, 0.3333, 0.1633], ["C", 1.0, 0.5, 0.1768], ["C", 0.1667, 0.8333, 0.1768], ["C", 0.0, 0.0, 0.1768], ["C", 0.1667, 0.3333, 0.1768], ["C", 0.3333, 0.6667, 0.1768], ["C", 0.3333, 0.1667, 0.1768], ["C", 0.5, 0.5, 0.1768], ["C", 0.6667, 0.8333, 0.1768], ["C", 0.5, 1.0, 0.1768], ["C", 0.6667, 0.3333, 0.1768], ["C", 0.8333, 0.6667, 0.1768], ["C", 0.8333, 0.1667, 0.1768], ["Si", 1.0, 0.5, 0.2177], ["Si", 0.1667, 0.8333, 0.2177], ["Si", 0.0, 0.0, 0.2177], ["Si", 0.1667, 0.3333, 0.2177], ["Si", 0.3333, 0.6667, 0.2177], ["Si", 0.3333, 0.1667, 0.2177], ["Si", 0.5, 0.5, 0.2177], ["Si", 0.6667, 0.8333, 0.2177], ["Si", 0.5, 1.0, 0.2177], ["Si", 0.6667, 0.3333, 0.2177], ["Si", 0.8333, 0.6667, 0.2177], ["Si", 0.8333, 0.1667, 0.2177], ["C", 0.1667, 0.6667, 0.2314], ["C", 0.3333, 0.0, 0.2314], ["C", 0.1667, 0.1667, 0.2314], ["C", 0.3333, 0.5, 0.2314], ["C", 0.5, 0.8333, 0.2314], ["C", 0.5, 0.3333, 0.2314], ["C", 0.6667, 0.6667, 0.2314], ["C", 0.8333, 0.0, 0.2314], ["C", 0.6667, 0.1667, 0.2314], ["C", 0.8333, 0.5, 0.2314], ["C", 0.0, 0.8333, 0.2314], ["C", 0.0, 0.3333, 0.2314], ["H", 0.1667, 0.6667, 0.2545], ["H", 0.3333, 0.0, 0.2545], ["H", 0.1667, 0.1667, 0.2545], ["H", 0.3333, 0.5, 0.2545], ["H", 0.5, 0.8333, 0.2545], ["H", 0.5, 0.3333, 0.2545], ["H", 0.6667, 0.6667, 0.2545], ["H", 0.8333, 0.0, 0.2545], ["H", 0.6667, 0.1667, 0.2545], ["H", 0.8333, 0.5, 0.2545], ["H", 0.0, 0.8333, 0.2545], ["H", 0.0, 0.3333, 0.2545], ["Si", 0.4549, 0.4793, 0.9268], ["Zr", 0.9232, 0.1165, 0.8832], ["N", 0.304, 0.7191, 0.7501], ["N", 0.4542, 0.1263, 0.6769], ["Si", 0.8376, 0.4909, 0.9507], ["Si", 0.8423, 0.1603, 0.6669], ["O", 0.5945, 0.8992, 0.8139], ["N", 0.6108, 0.4213, 0.6973], ["O", 0.4785, 0.8383, 0.9212], ["Si", 0.4364, 0.2653, 0.6953], ["N", 0.5741, 0.3672, 0.8419], ["Si", 0.606, 0.1671, 0.943], ["O", 0.2777, 0.6363, 0.8063], ["N", 0.7856, 0.3348, 0.8088], ["N", 0.8256, 0.4191, 0.8607], ["O", 0.3301, 0.4807, 0.7683], ["O", 0.0602, 0.1162, 0.8032], ["O", 0.329, 0.6731, 0.9647], ["Si", 0.0262, 0.8615, 0.6412], ["O", 0.8815, 0.1669, 0.9666], ["Si", 0.707, 0.5601, 0.7254], ["O", 0.7486, 0.7905, 0.8362], ["O", 0.2101, 0.0165, 0.9193], ["O", 0.9542, 0.1132, 0.6794], ["O", 0.9747, 0.3218, 0.8975], ["N", 0.6531, 0.2513, 0.7377], ["O", 0.8309, 0.6117, 0.8153], ["O", 0.2911, 0.5231, 0.6703], ["O", 0.7874, 0.7023, 0.7055], ["Si", 0.3356, 0.6856, 0.9295], ["O", 0.1961, 0.3339, 0.6283], ["O", 0.9921, 0.9776, 0.6258], ["O", 0.9764, 0.4797, 0.6262], ["N", 0.383, 0.0249, 0.7627], ["Si", 0.8031, 0.2609, 0.8413], ["O", 0.1564, 0.8455, 0.9659], ["N", 0.6954, 0.3273, 0.963], ["O", 0.6549, 0.1095, 0.853], ["O", 0.6852, 0.0105, 0.6743], ["Zr", 0.6392, 0.3805, 0.8868], ["O", 0.0726, 0.4706, 0.7694], ["O", 0.4575, 0.6728, 0.8477], ["Si", 0.4, 0.9494, 0.6911], ["O", 0.3758, 0.8623, 0.8443], ["O", 0.7846, 0.9485, 0.7308], ["Si", 0.3544, 0.1735, 0.9258], ["O", 0.0398, 0.1501, 0.9191], ["O", 0.0348, 0.8797, 0.6747], ["O", 0.2572, 0.8868, 0.7106], ["O", 0.5946, 0.5177, 0.907], ["Zr", 0.9385, 0.0371, 0.7689], ["Si", 0.2752, 0.6597, 0.6595], ["Si", 0.4802, 0.485, 0.7767], ["O", 0.6944, 0.0992, 0.928], ["O", 0.3043, 0.657, 0.6251], ["Si", 0.7498, 0.3688, 0.7057], ["O", 0.1582, 0.3117, 0.966], ["O", 0.4931, 0.1053, 0.8145], ["O", 0.0605, 0.0795, 0.8623], ["O", 0.6, 0.5505, 0.7497], ["Si", 0.3139, 0.6869, 0.8393], ["N", 0.0176, 0.0078, 0.9651], ["O", 0.4927, 0.4918, 0.9616], ["Si", 0.1473, 0.978, 0.9518], ["O", 0.8538, 0.8356, 0.7836], ["N", 0.883, 0.6793, 0.6329], ["Zr", 0.0272, 0.5124, 0.8895], ["O", 0.034, 0.8828, 0.827], ["O", 0.6412, 0.8589, 0.6272], ["O", 0.5554, 0.6154, 0.8006], ["O", 0.5033, 0.9557, 0.7186], ["O", 0.3473, 0.1611, 0.626], ["N", 0.4143, 0.8242, 0.6691], ["Si", 0.8695, 0.7813, 0.8155], ["Si", 0.6513, 0.9268, 0.928], ["O", 0.9836, 0.5016, 0.9653], ["Zr", 0.864, 0.3687, 0.7681], ["Si", 0.4714, 0.1969, 0.7547], ["Si", 0.9621, 0.5761, 0.6513], ["O", 0.3103, 0.1382, 0.9637], ["O", 0.0595, 0.0339, 0.7369], ["Si", 0.5258, 0.9911, 0.8308], ["O", 0.1734, 0.5908, 0.8584], ["N", 0.817, 0.264, 0.6924], ["Si", 0.3294, 0.4154, 0.6517], ["O", 0.8495, 0.1757, 0.7613], ["O", 0.162, 0.8563, 0.6256], ["O", 0.6204, 0.7327, 0.6733], ["O", 0.3735, 0.5642, 0.9184], ["O", 0.2903, 0.1524, 0.831], ["N", 0.4957, 0.4984, 0.6335], ["O", 0.9242, 0.2189, 0.8445], ["Si", 0.1148, 0.0617, 0.8309], ["O", 0.3367, 0.3075, 0.6757], ["O", 0.4951, 0.022, 0.6259], ["Si", 0.0206, 0.1654, 0.9519], ["Si", 0.3378, 0.8811, 0.7431], ["Zr", 0.7127, 0.0921, 0.7247], ["Si", 0.5836, 0.8506, 0.6604], ["Si", 0.4535, 0.2348, 0.8178], ["O", 0.6693, 0.8669, 0.9609], ["Si", 0.7511, 0.4507, 0.8292], ["O", 0.7571, 0.9307, 0.9031], ["O", 0.5002, 0.0393, 0.9659], ["O", 0.8323, 0.5111, 0.7312], ["Zr", 0.682, 0.5899, 0.6636], ["O", 0.6314, 0.3048, 0.6289], ["O", 0.1845, 0.6565, 0.9171], ["Si", 0.5867, 0.7434, 0.8239], ["O", 0.1197, 0.6474, 0.6664], ["O", 0.3379, 0.31, 0.9189], ["N", 0.4752, 0.3172, 0.7835], ["O", 0.8448, 0.1788, 0.6313], ["Si", 0.2511, 0.584, 0.7724], ["O", 0.8285, 0.6294, 0.9644], ["O", 0.8351, 0.5026, 0.6743], ["N", 0.5168, 0.2017, 0.9162], ["Si", 0.4837, 0.1548, 0.6407], ["O", 0.8391, 0.49, 0.9159], ["O", 0.3863, 0.2314, 0.7279], ["Zr", 0.9352, 0.9455, 0.7045]]}, "definitions": "The barrier for holes is the channel's valence edge less the insulator's, and that for electrons is the insulator's conduction edge less the channel's. By our own rule, the glass's valence edge passes over one filled level for every 20 anions, which in oxides usually puts it 0.2 to 0.7 eV under the highest, and with nitrogen can put it further. Its conduction edge passes over up to as many empty levels that are spread over fewer than ten atoms.", "run_times": ["r²SCAN and HSE06 on the channel's crystal (8 atoms): 8 s on 16 vCPUs (Intel Xeon).", "melt, quench and vibrations of the glass with PET-MAD, 6 runs (113 atoms): 1,919 to 2,531 s each on 4 vCPUs (AMD EPYC).", "r²SCAN relaxation of the glass in the DFT code, 6 runs (113 atoms): 293 to 877 s each on 16 vCPUs (Intel Xeon).", "levels of the glass in the DFT code, once with HSE06 and twice with dielectric-dependent PBE0, 6 runs (113 atoms): 265 to 465 s each on 16 vCPUs (Intel Xeon).", "melt and quench of the insulator on the channel with PET-MAD, 10 runs (289 atoms): 827 to 1,871 s each on 16 vCPUs (AMD EPYC, Intel Xeon).", "r²SCAN relaxation of the stack in the DFT code, 10 runs (385 atoms): 157 to 227 s each on 16 vCPUs (AMD EPYC, Intel Xeon)."]}